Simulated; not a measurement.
{"formula": "NaBe2(BO3)F2", "space_group": "C2", "property": "effective masses", "method": {"name": "r²SCAN without spin–orbit coupling or phonons, as the bare bands' conductivity masses, averaged over each edge's carriers at 300 K", "program": "The DFT code and BoltzTraP2 26.3.1", "known_error": "We have no test on bands as narrow as its holes', whose masses depend strongly on the functional, and whose real carriers often hop as small polarons, while in our tests the electrons' masses of 12 semiconductors were 8% off HSE06's."}, "notes": ["A carrier's mass is the harmonic mean over directions.", "The distance to the next band is the least at one k-point, among the states within 0.1 eV of the edge.", "Values are capped at 50 mₑ. A heavier mass is only rough, and the interpolation's noise can make it far too light.", "The remaining notes are on the crystal's structure and ground state.", "The gap in r²SCAN is typically 20 to 30% too narrow, by our tests."], "values": {"electron_mass_mₑ": 0.62, "electron_masses_by_direction_mₑ": {"at 3° from the normal to the bc plane": 0.55, "at 3° from c": 0.65, "along b": 0.66}, "electron_density_of_states_mass_mₑ": 0.61, "effective_density_of_conduction_states_at_300_K_per_cm3": 1.2e+19, "conduction_bottom_at": "Γ", "distance_to_the_next_conduction_band_eV": 1.85, "hole_mass_mₑ": 4.3, "hole_masses_by_direction_mₑ": {"along c": 2.3, "along b": 4.1, "normal to the bc plane": "over 50"}, "hole_density_of_states_mass_mₑ": 6.3, "effective_density_of_valence_states_at_300_K_per_cm3": 3.9e+20, "valence_top_at": "Γ", "distance_to_the_next_valence_band_eV": 0.0}, "structure": {"cell": {"a": 12.523, "b": 8.674, "c": 7.582, "beta": 113.76}, "sites": [["Na", "2a", 0, 0, 0], ["Na", "2a", 0, 0.3972, 0], ["Na", "2b", 0, 0.263, 0.5], ["Na", "2b", 0, 0.8555, 0.5], ["Be", "4c", 0.1805, 0.4866, 0.7985], ["Be", "4c", 0.188, 0.7652, 0.3004], ["Be", "4c", 0.2163, 0.0172, 0.8048], ["Be", "4c", 0.2237, 0.2348, 0.3047], ["B", "4c", 0.2104, 0.7539, 0.9749], ["B", "4c", 0.2258, 0.4958, 0.4844], ["O", "4c", 0.1993, 0.6751, 0.8118], ["O", "4c", 0.2048, 0.6739, 0.1268], ["O", "4c", 0.2205, 0.4139, 0.6354], ["O", "4c", 0.2244, 0.6529, 0.4859], ["O", "4c", 0.2328, 0.9099, 0.991], ["O", "4c", 0.2381, 0.4198, 0.3351], ["F", "4c", 0.0543, 0.4416, 0.7532], ["F", "4c", 0.0642, 0.8259, 0.247], ["F", "4c", 0.0888, 0.0594, 0.6938], ["F", "4c", 0.0963, 0.196, 0.1872]], "relaxed_in": "r²SCAN", "starting_structure": "a measured one from the Crystallography Open Database"}, "ground_state": {"method": "r²SCAN", "program": "dft", "energy_above_hull_meV_per_atom": 6, "magnetic_order": "none"}, "notes_on_the_results": {"notes": ["Holes, whose edge lies at Γ: 2.27 mₑ along c, 4.08 along b and 97 normal to the bc plane, with a harmonic mean of 4.31. Their density-of-states mass, with all bands and valleys, is 6.27 mₑ. At the edge's own wavevector, the next band lies 0.06 eV lower. Among the states within 0.1 eV of the edge, that vertical distance falls to zero."]}, "run_times": {"this_property": ["r²SCAN single point with band energies, 5 runs (36 atoms, 24 k-points): from 21 s (bands at 46 k-points) to 64 s (bands at 320 k-points) on 16 vCPUs (AMD EPYC), summing to 3.8 min.", "BoltzTraP2, band interpolation and Boltzmann transport (36 atoms, 9 bands, 449 irreducible k-points): 6 s on 4 vCPUs (AMD EPYC).", "Together these used 61 vCPU-minutes."]}}